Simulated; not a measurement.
{"formula": "ScNbRu2", "space_group": "P4/mmm", "property": "relaxed structure and formation energy", "method": {"name": "r²SCAN", "program": "dft", "known_error": "On alloys and other crystals with few anions or none in our tests, it missed measured formation enthalpies by 0.05 eV per atom and volumes by 1.5% on average. Its competing phases and elements may have used any of our builds. Put on one zero, their energies agreed within 0.13 meV per atom in nine of ten, but about one magnetic run in fifty ended in another state."}, "notes": ["A learned potential took the relaxation's first steps, and DFT finished it. No distortion of lower symmetry was looked for, except any that an order of spins or orbitals brings, so the crystal may be unstable against one.", "The hull is built from a list of measured and predicted phases of these elements, in the same method. Most of those were relaxed by a learned potential and then loosely by DFT, which in a few left the potential's cell as it was.", "In our tests the cohesive energies of 22 transition metals missed by 0.4 eV per atom on average, and a compound carries its elements' errors in proportion.", "The states at the Fermi level are averaged over about 0.1 eV.", "The formation energy is relative to hcp Sc (ferromagnetic in r²SCAN, unlike the real metal; the moments lower that metal by about 40 meV per Sc atom), bcc Nb and hcp Ru."], "structure": {"cell": {"a": 4.487, "c": 3.165}, "sites": [["Sc", "1a", 0, 0, 0], ["Nb", "1c", 0.5, 0.5, 0], ["Ru", "2e", 0, 0.5, 0.5]], "relaxed_in": "r²SCAN", "before_relaxation": {"source": "a calculated one from the Open Quantum Materials Database", "space_group": "P4/mmm", "cell": {"a": 4.498, "c": 3.182}, "sites": [["Sc", "1a", 0, 0, 0], ["Nb", "1c", 0.5, 0.5, 0], ["Ru", "2e", 0, 0.5, 0.5]]}}, "values": {"formation_energy_eV_per_atom": -0.57, "energy_above_hull_meV_per_atom": 25, "cohesive_energy_eV_per_atom": 6.33, "band_gap_eV": 0.0, "states_at_fermi_level_per_eV_per_atom": 0.25, "unenhanced_sommerfeld_coefficient_mJ_per_K2_per_mol_of_atoms": 0.59, "density_g_per_cm3": 8.86, "volume_Å3_per_atom": 15.93, "magnetic_order": "none", "dimensions_of_bonding": 3, "is_polar": false, "nearest_neighbours_Å": {"Nb–Ru": 2.75, "Sc–Ru": 2.75}, "neighbours": {"Sc": "8 Ru at 2.75 Å, 2 Sc at 3.17 Å and 4 Nb at 3.17 Å", "Nb": "8 Ru at 2.75 Å, 2 Nb at 3.17 Å and 4 Sc at 3.17 Å", "Ru": "4 Sc at 2.75 Å, 4 Nb at 2.75 Å and 6 Ru at 3.17 Å"}, "lowest_mixture_of_other_formulas": [{"formula": "Sc2NbRu3", "space_group": "Cmmm", "share_of_atoms": 0.75, "formation_energy_eV_per_atom": -0.63, "structure_is_by_analogy": true}, {"formula": "NbRu", "space_group": "Immm", "share_of_atoms": 0.25, "formation_energy_eV_per_atom": -0.309, "structure_is_by_analogy": true}], "energy_above_that_mixture_meV_per_atom": -20}, "notes_on_the_results": {"notes": ["The crystal lies 25 meV per atom above another structure of this formula, one from the Materials Project in space group Fm-3m. That structure has a formation energy of −0.595 eV per atom and 15.9 Å³ per atom, and is listed with 4 atoms in its primitive cell. On its own mesh of k-points, that structure's gap is zero in r²SCAN.", "No lower state came from starting with parallel spins.", "Its electrons could fill whole bands, but these overlap the next by at least 1.93 eV."]}, "run_times": {"relaxation_and_ground_state": ["The learned potential PET-MAD, first guess at the structure, which DFT may not use (4 atoms): 17 s on 4 vCPUs (AMD EPYC).", "r²SCAN single point, 4 runs (4 atoms): from 4 s (175 k-points, spin-polarised) to 8 s (504 k-points, spin-polarised, light settings) on 4 vCPUs (AMD EPYC), summing to 23 s.", "r²SCAN relaxation (4 atoms, 588 k-points, 5 steps): 10 s on 4 vCPUs (AMD EPYC).", "r²SCAN relaxation (4 atoms, 3,328 k-points, 4 steps): 10 s on 16 vCPUs (AMD EPYC).", "r²SCAN single point with band energies (4 atoms, 648 k-points, bands at 312 k-points): 11 s on 4 vCPUs (AMD EPYC).", "Together these used 6.7 vCPU-minutes."]}}